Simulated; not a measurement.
{"material": "amorphous B₅₂Si₃₅Ca₁₃ oxide", "family": "silicate glasses and oxynitrides", "design": {"base": "B", "second": "Ca", "second_percent": 13, "third": "Si", "third_percent": 35, "fourth": null, "fourth_percent": 0, "nitrogen": 0}, "nominal_atomic_percent": {"B": 19.92, "Ca": 4.98, "O": 61.69, "Si": 13.41}, "method": "One cell of this glass, which learned potentials quenched from the melt and DFT then relaxed. One cell's values scatter about the glass's. Springs kept the hot anions from pairing. So fast a quench leaves more disorder than a real glass has, and the composition may really crystallise or unmix. VASP then calculated the cells in r²SCAN+rVV10 at one k-point, without spin. A cell counts as relaxed if no force is over 0.15 eV/Å. A learned potential proposes how the ions follow a strain or a field, and directions in which it slides are pinned. That can leave one cell's modulus a fifth too high. The moduli are Voigt's averages, an upper bound. Neighbours are counted within 1.32 times the cation's usual distance to its three nearest anions, and their means are over the cations. The mean bond length averages each kind of bond's median. The formation energy is from the elements' crystals and molecules, whose runs had their own cutoff and k-meshes, with no correction. The electrons' responses are plain r²SCAN's. The spectrum is of independent electrons on a finer mesh, with the empty bands raised by HSE06's shift. Tauc's line is fitted where α is 30,000 to 200,000 per cm, and no gap is given where it ends well below the cells' lowest transitions. The index is at 633 nm, from ε∞ in a finite field, with that spectrum's dispersion.", "check_against_measurements": {"summary": "Against measurements on dense films and bulk glasses of oxides and oxynitrides, this method's mean error, and its root-mean-square error in a change, were: density 1% low and 5% (45 cases); Young's modulus 18% low and 21% (29 cases); index 1% high and 3% (34 cases); dielectric constant κ 3% low and 37% (76 cases); Tauc gap 13% low and 23% (31 cases, and 1 with no value). Over amorphous materials of all sorts, they were 1% high and 2% for 50 bond lengths, and 1% high and 13% for 53 coordination numbers. No formation energy or thermal conductivity was compared.", "properties": {"density": {"bar": "met", "least_change_taken_as_resolved": "12%"}, "Young's modulus": {"bar": "missed, with an error in a change of 21% (23% among films), against a bar of 11% and 64% for predicting no change", "least_change_taken_as_resolved": "26%"}, "refractive index": {"bar": "missed, with an error in a change of 4.1% among films, against a bar of 3.5% and 19% for predicting no change", "least_change_taken_as_resolved": "7%"}, "dielectric constant κ": {"bar": "missed, with an error in a change of 37% (45% among films), against a bar of 15% and 90% for predicting no change", "least_change_taken_as_resolved": "57%"}, "Tauc gap": {"bar": "missed, with an error in a change of 23%, against a bar of 9% and 39% for predicting no change", "least_change_taken_as_resolved": "26%"}, "mean bond length": {"bar": "missed, with an error in a change of 2.7% among films, against a bar of 2% and 22% for predicting no change", "least_change_taken_as_resolved": "4%"}, "mean coordination number": {"bar": "missed, with an error in a change of 13% (15% among films), against a bar of 10% and 69% for predicting no change", "least_change_taken_as_resolved": "17%"}}}, "atoms_in_the_cell": {"B": 20, "Ca": 5, "O": 61, "Si": 13}, "density_g_per_cm3": 2.12, "youngs_modulus_gpa": 37.536, "mean_coordination": 3.868, "mean_bond_length_angstrom": 1.708, "formation_energy_ev_per_atom": -2.78, "static_dielectric_constant": 5.106, "refractive_index": 1.491, "tauc_gap_ev": 7.397, "bulk_modulus_gpa": 23.616, "shear_modulus_gpa": 15.196, "electronic_dielectric_constant": 2.197, "hse06_gap_between_levels_at_gamma_ev": 5.882, "failures": [], "structure_from_the_learned_potential": {"cubic_cell_side_angstrom": 11.19, "positions_angstrom": {"B": [[5.081, 7.176, 4.853], [8.896, 7.529, 6.427], [7.656, 9.245, 5.054], [1.144, 9.372, 6.631], [2.794, 4.288, 2.437], [10.531, 9.603, 8.313], [1.424, 8.728, 2.478], [11.017, 1.095, 10.92], [6.951, 3.572, 0.677], [1.756, 4.989, 8.517], [5.058, 8.169, 0.945], [9.691, 7.382, 8.898], [4.388, 4.333, 0.516], [1.13, 6.274, 2.983], [4.445, 4.992, 4.375], [4.731, 9.58, 8.072], [5.976, 1.928, 2.289], [3.992, 0.776, 1.384], [4.598, 0.733, 10.365], [10.309, 6.187, 10.976]], "Ca": [[6.328, 0.876, 7.905], [2.192, 7.758, 10.61], [2.329, 0.028, 8.509], [2.953, 7.075, 7.011], [0.715, 4.057, 0.545]], "O": [[4.943, 1.017, 2.305], [5.47, 10.939, 10.85], [3.914, 4.727, 3.171], [1.112, 3.974, 9.276], [9.759, 3.236, 8.91], [3.81, 7.809, 0.944], [7.85, 9.886, 10.497], [9.435, 6.628, 9.998], [2.462, 5.994, 8.985], [0.466, 2.551, 7.153], [5.992, 9.641, 8.671], [9.416, 10.384, 8.442], [3.035, 11.042, 1.662], [0.301, 6.393, 4.059], [7.43, 4.404, 1.706], [4.055, 10.432, 4.388], [1.016, 9.475, 1.421], [9.768, 5.409, 0.844], [5.572, 4.301, 0.146], [10.206, 11.095, 10.853], [2.106, 10.186, 10.422], [6.361, 2.412, 3.501], [0.373, 10.101, 7.575], [3.165, 4.42, 0.893], [1.122, 8.088, 6.464], [1.865, 0.764, 4.04], [4.711, 10.476, 6.952], [3.933, 1.434, 0.157], [7.977, 6.924, 2.083], [9.331, 5.046, 3.391], [0.879, 0.948, 0.659], [4.85, 8.278, 5.639], [10.637, 4.466, 5.635], [1.647, 4.876, 7.097], [10.634, 8.392, 8.947], [8.266, 8.733, 6.169], [1.717, 3.276, 4.982], [0.438, 6.239, 10.935], [5.313, 4.241, 5.064], [6.542, 2.284, 1.112], [6.256, 2.004, 6.152], [1.45, 7.374, 2.274], [5.808, 8.267, 10.942], [2.017, 10.3, 6.032], [8.242, 1.188, 9.627], [2.513, 2.882, 2.582], [4.113, 6.22, 5.004], [6.168, 6.963, 4.083], [7.934, 8.854, 3.784], [10.169, 2.299, 0.041], [9.248, 6.716, 5.404], [6.653, 10.18, 5.241], [7.772, 3.551, 10.689], [5.823, 8.537, 2.085], [1.544, 5.029, 2.555], [9.033, 7.128, 7.728], [3.998, 2.07, 4.739], [4.386, 0.96, 9.064], [3.661, 8.883, 8.395], [1.788, 9.257, 3.676], [0.451, 1.401, 9.507]], "Si": [[8.928, 2.609, 10.179], [5.541, 2.609, 4.898], [1.747, 10.753, 0.68], [8.596, 5.432, 1.987], [0.812, 3.803, 6.173], [0.112, 2.764, 8.715], [2.428, 10.502, 4.463], [8.94, 10.906, 9.91], [2.553, 2.226, 4.065], [5.084, 9.902, 5.484], [6.978, 7.841, 2.936], [10.173, 5.647, 4.627], [6.261, 9.637, 10.294]]}}, "structure_relaxed_by_dft": {"cubic_cell_side_angstrom": 11.124, "positions_angstrom": {"B": [[5.058, 7.166, 4.827], [8.794, 7.466, 6.438], [7.623, 9.222, 5.039], [1.173, 9.271, 6.613], [2.794, 4.305, 2.399], [10.499, 9.48, 8.32], [1.37, 8.7, 2.454], [10.941, 1.094, 10.844], [6.867, 3.57, 0.585], [1.754, 4.951, 8.507], [5.009, 8.085, 0.948], [9.622, 7.285, 8.91], [4.306, 4.343, 0.423], [1.055, 6.242, 2.95], [4.452, 4.997, 4.316], [4.708, 9.545, 8.015], [5.998, 1.914, 2.241], [3.991, 0.781, 1.396], [4.568, 0.77, 10.311], [10.261, 6.077, 10.97]], "Ca": [[6.319, 0.892, 7.835], [2.16, 7.679, 10.612], [2.329, 0.052, 8.418], [3.003, 6.991, 7.026], [0.716, 3.936, 0.601]], "O": [[4.975, 0.988, 2.293], [5.412, 10.88, 10.791], [3.935, 4.737, 3.103], [1.076, 3.933, 9.235], [9.671, 3.168, 8.759], [3.781, 7.66, 1.024], [7.786, 9.795, 10.492], [9.368, 6.516, 10.004], [2.492, 5.927, 8.997], [0.527, 2.508, 7.083], [5.974, 9.608, 8.609], [9.375, 10.255, 8.438], [3.018, 10.994, 1.673], [0.151, 6.357, 3.961], [7.292, 4.436, 1.609], [4.024, 10.375, 4.342], [0.99, 9.451, 1.386], [9.742, 5.307, 0.924], [5.479, 4.242, 0.036], [10.138, 11.025, 10.827], [2.127, 10.165, 10.348], [6.4, 2.425, 3.438], [0.407, 9.977, 7.583], [3.102, 4.459, 0.842], [1.178, 7.985, 6.434], [1.858, 0.803, 4.043], [4.674, 10.47, 6.911], [3.907, 1.464, 0.177], [7.983, 6.897, 2.085], [9.127, 4.924, 3.436], [0.877, 0.998, 0.656], [4.852, 8.258, 5.633], [10.583, 4.418, 5.6], [1.64, 4.867, 7.084], [10.595, 8.272, 8.962], [8.19, 8.684, 6.165], [1.792, 3.324, 4.949], [0.457, 6.12, 10.908], [5.34, 4.257, 4.995], [6.52, 2.266, 1.036], [6.293, 2.037, 6.105], [1.387, 7.349, 2.252], [5.673, 8.207, 10.829], [2.002, 10.24, 6.007], [8.171, 1.146, 9.566], [2.533, 2.883, 2.535], [4.086, 6.208, 4.966], [6.139, 6.954, 4.046], [7.91, 8.84, 3.766], [10.082, 2.309, 11.123], [9.125, 6.634, 5.424], [6.624, 10.17, 5.214], [7.704, 3.565, 10.539], [5.837, 8.513, 2.026], [1.529, 5.004, 2.573], [8.942, 7.088, 7.744], [4.043, 2.076, 4.682], [4.376, 1.003, 9.006], [3.642, 8.84, 8.33], [1.725, 9.234, 3.652], [0.43, 1.359, 9.431]], "Si": [[8.846, 2.594, 10.059], [5.587, 2.628, 4.84], [1.743, 10.728, 0.668], [8.506, 5.367, 1.995], [0.841, 3.794, 6.128], [0.108, 2.722, 8.63], [2.4, 10.456, 4.435], [8.876, 10.804, 9.885], [2.587, 2.245, 4.029], [5.057, 9.884, 5.45], [6.971, 7.823, 2.91], [10.021, 5.575, 4.613], [6.201, 9.579, 10.24]]}}, "run_times": ["melt and quench on the learned potential PET-MAD-S 1.6 (with VASP's single points, to correct its pressure), 6 runs (99 to 102 atoms): 4,063 to 9,355 s each on 4 vCPUs (AMD EPYC, Intel Xeon).", "r²SCAN+rVV10 relaxation in VASP, 6 runs (99 to 102 atoms): 268 to 729 s each on 16 vCPUs (AMD EPYC, Intel Xeon).", "r²SCAN response to a field in VASP, 4 runs (99 to 102 atoms): 956 to 4,206 s each on 16 vCPUs (AMD EPYC, Intel Xeon).", "r²SCAN response to a field in VASP (again, by damped steps, as the Born charges had missed their sum rule), 3 runs (99 to 102 atoms): 1,601 to 2,351 s each on 16 vCPUs (AMD EPYC).", "r²SCAN+rVV10 force constants in VASP, 4 runs (99 to 102 atoms): 480 to 753 s each on 16 vCPUs (AMD EPYC, Intel Xeon).", "r²SCAN+rVV10 elastic constants in VASP, 6 runs (99 to 102 atoms): 873 to 1,437 s each on 16 vCPUs (AMD EPYC, Intel Xeon).", "HSE06 levels in VASP, 4 runs (99 to 102 atoms): 117 to 171 s each on 16 vCPUs (AMD EPYC, Intel Xeon).", "r²SCAN optical spectrum in VASP, 4 runs (99 to 102 atoms): 412 to 779 s each on 16 vCPUs (AMD EPYC)."]}